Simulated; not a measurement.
{"formula": "YBi2O4Cl", "space_group": "P4/mmm", "property": "effective masses", "method": {"name": "r²SCAN without spin–orbit coupling or phonons, as the bare bands' conductivity masses, averaged over each edge's carriers at 300 K", "program": "The DFT code and BoltzTraP2 26.3.1", "known_error": "Without spin–orbit coupling, masses in compounds of Tl, Pb, Bi, Po or At can be far off, and in our tests on two lead chalcogenides were about four times the measured ones or more."}, "notes": ["A carrier's mass is the harmonic mean over directions.", "The distance to the next band is the least at one k-point, among the states within 0.1 eV of the edge.", "Spin–orbit coupling on its heavy atoms can change the masses markedly.", "The remaining notes are on the crystal's structure and ground state.", "The gap in r²SCAN is typically 20 to 30% too narrow, by our tests.", "With spin–orbit coupling a gap in r²SCAN is usually too narrow, so it needn't be nearer the real one than the gap without."], "values": {"electron_mass_mₑ": 0.29, "electron_masses_by_direction_mₑ": {"in the ab plane": 0.25, "along c": 0.46}, "electron_density_of_states_mass_mₑ": 0.3, "effective_density_of_conduction_states_at_300_K_per_cm3": 4.1e+18, "conduction_bottom_at": "Γ", "distance_to_the_next_conduction_band_eV": 2.28, "hole_mass_mₑ": 1.1, "hole_masses_by_direction_mₑ": {"in the ab plane": 0.95, "along c": 1.4}, "hole_density_of_states_mass_mₑ": 2.0, "effective_density_of_valence_states_at_300_K_per_cm3": 7e+19, "valence_top_at": "R", "distance_to_the_next_valence_band_eV": 0.61}, "structure": {"cell": {"a": 3.86, "c": 8.981}, "sites": [["Y", "1a", 0, 0, 0], ["Bi", "2h", 0.5, 0.5, 0.2773], ["O", "4i", 0, 0.5, 0.1538], ["Cl", "1b", 0, 0, 0.5]], "relaxed_in": "r²SCAN", "starting_structure": "a measured one from the Crystallography Open Database"}, "ground_state": {"method": "r²SCAN", "program": "dft", "energy_above_hull_meV_per_atom": 0, "magnetic_order": "none"}, "run_times": {"this_property": ["r²SCAN single point with band energies, 2 runs (8 atoms, 72 k-points): 5 s (bands at 50 k-points) and 5 s (bands at 54 k-points) on 4 vCPUs (AMD EPYC).", "r²SCAN single point with band energies, 4 runs (8 atoms, 72 k-points): from 5 s to 8 s (both of those: bands at 320 k-points) on 16 vCPUs (AMD EPYC), summing to 25 s.", "BoltzTraP2, band interpolation and Boltzmann transport (8 atoms, 3 bands, 522 irreducible k-points): 16 s on 4 vCPUs (Intel Xeon).", "Together these used 8.4 vCPU-minutes."]}}